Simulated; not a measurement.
{"formula": "DyAl3C3", "space_group": "P6_3/mmc", "property": "effective masses", "method": {"name": "r²SCAN without spin–orbit coupling or phonons, as the bare bands' conductivity masses, averaged over each edge's carriers at 300 K", "program": "Our DFT code and BoltzTraP2 26.3.1"}, "notes": ["A carrier's mass is the harmonic mean over directions.", "The distance to the next band is the least at one k-point, among the states within 0.1 eV of the edge.", "Real 4f levels, which are left out, can lie within the gap, and then take the place of a band edge.", "The remaining notes are on the crystal's structure and ground state.", "Dy is calculated as trivalent, with its 4f electrons held in the core, so their moment and levels are left out. Its PAW file is pslibrary's, regenerated with an added f projector that was set by agreement with VASP."], "caution": "Some of these results are doubtful; see the notes after them.", "structure": {"cell": {"a": 3.419, "c": 17.266}, "sites": [["Dy", "2a", 0, 0, 0], ["Al", "2c", "1/3", "2/3", 0.25], ["Al", "4f", "1/3", "2/3", 0.6341], ["C", "2d", "1/3", "2/3", 0.75], ["C", "4f", "1/3", "2/3", 0.0933]], "relaxed_in": "r²SCAN", "starting_structure": "a calculated one from the Materials Project"}, "values": {"electron_mass_mₑ": 0.31, "electron_masses_by_direction_mₑ": {"in the ab plane": 0.25, "along c": 0.59}, "electron_density_of_states_mass_mₑ": 0.81, "effective_density_of_conduction_states_at_300_K_per_cm3": 1.8e+19, "conduction_bottom_at": "M", "distance_to_the_next_conduction_band_eV": 0.17, "hole_mass_mₑ": 0.35, "hole_masses_by_direction_mₑ": {"in the ab plane": 1.0, "along c": 0.15}, "hole_density_of_states_mass_mₑ": 0.51, "effective_density_of_valence_states_at_300_K_per_cm3": 9.1e+18, "valence_top_at": "Γ", "distance_to_the_next_valence_band_eV": 0.21}, "ground_state": {"method": "r²SCAN", "program": "our DFT code", "energy_above_hull_meV_per_atom": 0, "magnetic_order_without_4f_moments": "none"}, "notes_on_the_results": {"notes": ["The gap of these bands, 0.12 eV, is well under HSE06's, 0.48, so a light band's mass is probably too light.", "The remaining notes are on the crystal's structure and ground state.", "In r²SCAN, a gap as narrow as this crystal's is often half the real one, or less."], "on_the_method": {"known_error": "These bands' gap is far from HSE06's, which our tests don't cover, and a light band's mass can then be off by a factor of two or more."}}, "run_times": {"this_property": ["Our DFT code, r²SCAN single point with band energies (14 atoms, 162 k-points, bands at 38 k-points): 10 s on 4 vCPUs (AMD EPYC).", "Our DFT code, r²SCAN single point with band energies, 5 runs (14 atoms, 162 k-points): from 5 s (bands at 88 k-points) to 9 s (bands at 166 k-points) on 16 vCPUs (AMD EPYC), summing to 35 s.", "BoltzTraP2, band interpolation and Boltzmann transport (14 atoms, 7 bands, 348 irreducible k-points): 39 s on 4 vCPUs (AMD EPYC).", "Together these used 13 vCPU-minutes."]}}